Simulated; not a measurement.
{"formula": "BiInO2", "space_group": "R-3m", "property": "relaxed structure and formation energy", "method": {"name": "r²SCAN", "program": "dft", "known_error": "On oxides and halides in our tests, it missed measured formation enthalpies by 0.07 eV per atom and volumes by 1% on average. Its competing phases and elements may have used any of our builds. Put on one zero, their energies agreed within 0.13 meV per atom in nine of ten, but about one magnetic run in fifty ended in another state."}, "notes": ["A learned potential took the relaxation's first steps, and DFT finished it. No distortion of lower symmetry was looked for, except any that an order of spins or orbitals brings, so the crystal may be unstable against one.", "The values with spin–orbit coupling rest on a further run, with no atom moved. All the others leave it out. In our tests on four compounds of Pb, formation energies lay 0.12 eV per atom below measured enthalpies on average without the coupling, and 0.03 below with it.", "The hull is built from a list of measured and predicted phases of these elements, in the same method. Most of those were relaxed by a learned potential and then loosely by DFT, which in a few left the potential's cell as it was.", "Without spin–orbit coupling, which lowers free atoms of Tl, Pb, Bi and Po, the cohesive energy is too high.", "The states at the Fermi level are averaged over about 0.1 eV.", "The formation energy is relative to rhombohedral Bi, tetragonal In and O₂ molecules.", "Our list of phases has no other structure of this formula, so none was compared."], "values": {"formation_energy_eV_per_atom": -1.357, "energy_above_hull_meV_per_atom": 67, "cohesive_energy_eV_per_atom": 3.95, "band_gap_eV": 0.0, "states_at_fermi_level_per_eV_per_atom": 0.13, "unenhanced_sommerfeld_coefficient_mJ_per_K2_per_mol_of_atoms": 0.31, "density_g_per_cm3": 8.8, "volume_Å3_per_atom": 16.79, "magnetic_order": "none", "formation_energy_with_spin_orbit_eV_per_atom": -1.32, "band_gap_with_spin_orbit_eV": 0.0, "states_at_fermi_level_with_spin_orbit_per_eV_per_atom": 0.16, "dimensions_of_bonding": 3, "is_polar": false, "nearest_neighbours_Å": {"In–O": 2.21, "Bi–O": 2.38}, "neighbours": {"Bi": "2 O at 2.38 Å (180° apart) and 6 Bi at 3.35 Å", "In": "6 O at 2.21 Å [InO₆ octahedron, angles 82 to 98°]", "O": "3 In at 2.21 Å and 1 Bi at 2.38 Å"}, "shortest_distances_of_other_pairs_Å": {"In–In": 3.35, "Bi–In": 3.96}, "lowest_mixture_of_other_formulas": [{"formula": "In2O3", "space_group": "Ia-3", "share_of_atoms": 0.625, "formation_energy_eV_per_atom": -1.851, "structure_is_from": "the Materials Project"}, {"formula": "Bi2O3", "space_group": "P2_1/c", "share_of_atoms": 0.208, "formation_energy_eV_per_atom": -1.284, "structure_is_from": "the Materials Project"}, {"formula": "Bi", "share_of_atoms": 0.167}], "energy_above_that_mixture_meV_per_atom": 67}, "structure": {"cell": {"a": 3.351, "c": 20.722}, "sites": [["Bi", "3a", 0, 0, 0], ["In", "3b", 0, 0, 0.5], ["O", "6c", 0, 0, 0.1148]], "relaxed_in": "r²SCAN", "before_relaxation": {"source": "a calculated one from the Alexandria database", "space_group": "R-3m", "cell": {"a": 3.359, "c": 20.819}, "sites": [["Bi", "3a", 0, 0, 0], ["In", "3b", 0, 0, 0.5], ["O", "6c", 0, 0, 0.1142]]}}, "notes_on_the_results": {"notes": ["Through its 6 O, In shares edges with 6 In. That count leaves out Bi.", "No moments survive from a start with parallel spins."]}, "run_times": {"relaxation_and_ground_state": ["The learned potential PET-MAD, first guess at the structure, which DFT may not use (4 atoms): 11 s on 4 vCPUs (AMD EPYC).", "r²SCAN single point, 3 runs (4 atoms): from 4 s (338 k-points, light settings) to 6 s (196 k-points, spin-polarised) on 4 vCPUs (AMD EPYC), summing to 15 s.", "r²SCAN relaxation (4 atoms, 722 k-points, 5 steps): 8 s on 4 vCPUs (AMD EPYC).", "r²SCAN relaxation (4 atoms, 3,200 k-points, 5 steps): 10 s on 16 vCPUs (AMD EPYC).", "r²SCAN single point with band energies (4 atoms, 722 k-points, bands at 319 k-points): 10 s on 4 vCPUs (AMD EPYC).", "r²SCAN single point with density of states (4 atoms, 2,646 k-points): 13 s on 4 vCPUs (AMD EPYC).", "r²SCAN+SOC single point with density of states (4 atoms, 2,646 k-points): 14 s on 16 vCPUs (AMD EPYC).", "Together these used 10 vCPU-minutes."]}}